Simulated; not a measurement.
{"formula": "NaEuCoH6", "space_group": "F-43m", "property": "plasma frequency and Fermi velocity", "method": {"name": "r²SCAN", "program": "The DFT code and BoltzTraP2 26.3.1", "known_error": "In our tests on 28 metals, its plasma frequencies missed the measured ones by 13% in the median and were mostly too high, most of all in the magnets Fe and FeSn, at 1.7 and 2.6 times the measured."}, "notes": ["BoltzTraP2 interpolated the bands from 195 irreducible k-points. The sums over the Fermi surface are at 300 K, without spin–orbit coupling. The plasma frequency is Drude's, unscreened. All electrons are taken to have one mean free path λ, which isn't calculated. Correlations that make electrons heavier are left out.", "r²SCAN puts europium's filled 4f states too high, so the real crystal may be a semiconductor, with no Fermi surface.", "These are the figures of the magnetic order that is given, and can change much with that order.", "The remaining notes are on the crystal's structure and ground state.", "r²SCAN can make the volume of a compound of divalent Eu 5% too small.", "r²SCAN can choose the wrong magnetic order in a metal."], "caution": "Some of these results are doubtful; see the notes after them.", "values": {"plasma_frequency_eV": 0.56, "rms_fermi_velocity_1e5_m_per_s": 0.98, "resistivity_times_mean_free_path_1e-16_ohm_m2": 260, "spin_polarisation_of_current_percent": 100}, "structure": {"cell": {"a": 7.095}, "sites": [["Na", "4a", 0, 0, 0], ["Eu", "4b", 0.5, 0.5, 0.5], ["Co", "4c", 0.25, 0.25, 0.25], ["H", "24g", 0.032, 0.25, 0.25]], "relaxed_in": "r²SCAN", "starting_structure": "a calculated one, made by putting other elements into a structure from the Materials Project or the Crystallography Open Database and relaxing it with the learned potential PET-OMat"}, "ground_state": {"method": "r²SCAN", "program": "dft", "energy_above_hull_meV_per_atom": 0, "magnetic_order": "ferromagnetic"}, "notes_on_the_results": {"notes": ["The mean plasma frequency is 0.56 eV for the majority spin and 0.01 eV for the minority spin, which add in squares. In these sums the two spins have 0.12 and 0.00 states per eV and atom. With one relaxation time, the current's spin polarisation is 100%, in favour of the majority spin.", "In this method it has few carriers, whose number rests on a slight overlap of the bands, so these figures are only rough.", "The remaining notes are on the crystal's structure and ground state.", "r²SCAN puts europium's filled 4f states too high, which often closes a gap, and then makes its magnetic order unreliable. In that functional the crystal's electrons nearly fill whole bands, so the real one may well be a semiconductor."]}, "run_times": {"this_property": ["r²SCAN single point with band energies (9 atoms, 1,024 k-points, bands at 35 k-points, spin-polarised): 13 s on 4 vCPUs (Intel Xeon).", "r²SCAN single point with band energies, 4 runs (9 atoms, 1,024 k-points, spin-polarised): from 12 s (bands at 84 k-points) to 34 s (bands at 320 k-points) on 16 vCPUs, summing to 84 s.", "BoltzTraP2, band interpolation and Boltzmann transport, 3 runs (9 atoms, 9 bands): from 8 s (35 irreducible k-points) to 8 s (195 irreducible k-points) on 4 vCPUs (AMD EPYC), summing to 24 s.", "Together these used 25 vCPU-minutes."]}}